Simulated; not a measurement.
{"formula": "YAg2Al2", "space_group": "I4/mmm", "property": "Bader charges", "method": {"name": "r²SCAN, with Bader's analysis of the density", "program": "our DFT code", "known_error": "In our tests on over 100 crystals, our DFT code's and VASP's mean charges of an element differed by 0.01 e in the median, and by about 0.3 e at most, in perchlorates, where our DFT code's match a calculation with all the electrons."}, "notes": ["A Bader charge is not an oxidation state: in a salt it's usually smaller, and in an alloy it also counts how the atoms share the space.", "Our own script averages the atoms' charges, and gives any maximum of the density on a bond between two like atoms of a non-metal or metalloid to those atoms.", "Electrons between the atoms, as in an electride, count as an atom's unless the density has a maximum there."], "values": {"mean_charges_e": {"Y": 1.75, "Ag": -2.03, "Al": 1.15}, "mean_basin_volumes_Å3": {"Y": 17.2, "Ag": 29.3, "Al": 12.0}}, "structure": {"cell": {"a": 4.181, "c": 11.433}, "sites": [["Y", "2a", 0, 0, 0], ["Ag", "4e", 0, 0, 0.3838], ["Al", "4d", 0, 0.5, 0.25]], "relaxed_in": "r²SCAN", "starting_structure": "a calculated one from the Open Quantum Materials Database"}, "ground_state": {"method": "r²SCAN", "program": "our DFT code", "energy_above_hull_meV_per_atom": 85, "magnetic_order": "none"}, "run_times": {"this_property": ["Our DFT code, r²SCAN single point with Bader charges (5 atoms, 864 k-points): 16 s on 4 vCPUs (Intel Xeon)."]}}